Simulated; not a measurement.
{"formula": "Ca2Co2Rh3B4", "space_group": "Fmmm", "property": "plasma frequency and Fermi velocity", "method": {"name": "r²SCAN", "program": "The DFT code and BoltzTraP2 26.3.1", "known_error": "In our tests on 28 metals, its plasma frequencies missed the measured ones by 13% in the median and were mostly too high, most of all in the magnets Fe and FeSn, at 1.7 and 2.6 times the measured."}, "notes": ["BoltzTraP2 interpolated the bands from 5623 irreducible k-points. The sums over the Fermi surface are at 300 K, without spin–orbit coupling. The plasma frequency is Drude's, unscreened. All electrons are taken to have one mean free path λ, which isn't calculated. Correlations that make electrons heavier are left out.", "The remaining notes are on the crystal's structure and ground state.", "r²SCAN puts the magnetic metals Cr, Fe and Co too low in energy beside many of their compounds, so one that has been made can seem unstable, most of all where that element is among its competing phases."], "structure": {"cell": {"a": 5.273, "b": 9.733, "c": 10.807}, "sites": [["Ca", "8i", 0, 0, 0.3543], ["Co", "8f", 0.25, 0.25, 0.25], ["Rh", "4a", 0, 0, 0], ["Rh", "8e", 0.25, 0.25, 0], ["B", "16m", 0, 0.163, 0.1381]], "relaxed_in": "r²SCAN", "starting_structure": "a calculated one, made by putting other elements into a structure from the Materials Project or the Crystallography Open Database and relaxing it with the learned potential PET-OMat"}, "values": {"plasma_frequency_eV": 3.27, "rms_fermi_velocity_1e5_m_per_s": 3.62, "resistivity_times_mean_free_path_1e-16_ohm_m2": 18.1, "lowest_plasma_frequency_eV": 2.96, "highest_plasma_frequency_eV": 3.6, "resistivity_times_mean_free_path_along_best_axis_1e-16_ohm_m2": 14.7, "resistivity_times_mean_free_path_along_worst_axis_1e-16_ohm_m2": 21.7}, "ground_state": {"method": "r²SCAN", "program": "dft", "energy_above_hull_meV_per_atom": 33, "magnetic_order": "none"}, "notes_on_the_results": {"notes": ["The plasma frequency is 3.60 eV along c, 3.23 along b and 2.96 along a, with a root mean square of 3.27. On their own k-mesh, these sums have 0.40 states per eV and atom at the Fermi level.", "The resistivity times λ is 14.7 × 10⁻¹⁶ Ω m² along c, 19.5 along b and 21.7 along a, with a harmonic mean of 18.1."]}, "run_times": {"this_property": ["r²SCAN single point with band energies, 13 runs (11 atoms, 320 k-points): from 9 s (bands at 115 k-points) to 30 s (bands at 1,406 k-points) on 16 vCPUs, summing to 3.6 min.", "BoltzTraP2, band interpolation and Boltzmann transport, 4 runs (11 atoms): from 4 s (5 bands, 115 irreducible k-points) to 30 s (6 bands, 1,984 irreducible k-points) on 4 vCPUs (AMD EPYC), summing to 45 s.", "BoltzTraP2, band interpolation and Boltzmann transport (11 atoms, 6 bands, 5,623 irreducible k-points): 1.9 min on 32 vCPUs (AMD EPYC).", "Together these used 2.0 vCPU-hours."]}}